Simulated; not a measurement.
{"formula": "Mg2CuGe2", "space_group": "C2/m", "property": "plasma frequency and Fermi velocity", "method": {"name": "r²SCAN", "program": "The DFT code and BoltzTraP2 26.3.1", "known_error": "In our tests on 28 metals, its plasma frequencies missed the measured ones by 13% in the median and were mostly too high, most of all in the magnets Fe and FeSn, at 1.7 and 2.6 times the measured."}, "notes": ["BoltzTraP2 interpolated the bands from 1684 irreducible k-points. The sums over the Fermi surface are at 300 K, without spin–orbit coupling. The plasma frequency is Drude's, unscreened. All electrons are taken to have one mean free path λ, which isn't calculated. Correlations that make electrons heavier are left out."], "structure": {"cell": {"a": 9.857, "b": 4.116, "c": 9.769, "beta": 117.69}, "sites": [["Mg", "4i", 0.0066, 0, 0.3276], ["Mg", "4i", 0.1867, 0, 0.1076], ["Cu", "4i", 0.278, 0, 0.651], ["Ge", "4i", 0.3582, 0, 0.4335], ["Ge", "4i", 0.4747, 0, 0.1167]], "relaxed_in": "r²SCAN", "starting_structure": "a calculated one from the Alexandria database"}, "values": {"plasma_frequency_eV": 4.74, "rms_fermi_velocity_1e5_m_per_s": 7.82, "resistivity_times_mean_free_path_1e-16_ohm_m2": 18.1, "lowest_plasma_frequency_eV": 3.83, "highest_plasma_frequency_eV": 5.47, "resistivity_times_mean_free_path_along_best_axis_1e-16_ohm_m2": 14.2, "resistivity_times_mean_free_path_along_worst_axis_1e-16_ohm_m2": 25.5}, "ground_state": {"method": "r²SCAN", "program": "dft", "energy_above_hull_meV_per_atom": 72, "magnetic_order": "none"}, "notes_on_the_results": {"notes": ["The plasma frequency is 5.47 eV along b, 4.76 at 6° from a and 3.83 at 6° from the normal to the ab plane, with a root mean square of 4.74. On their own k-mesh, these sums have 0.25 states per eV and atom at the Fermi level.", "The resistivity times λ is 14.2 × 10⁻¹⁶ Ω m² along b, 17.8 at 4° from a and 25.5 at 4° from the normal to the ab plane, with a harmonic mean of 18.1.", "The remaining notes are on the crystal's structure and ground state.", "The crystal's relaxation began in space group P-1 with 10 atoms in the primitive cell, and ended within 0.03 Å of the higher symmetry of space group C2/m."]}, "run_times": {"this_property": ["r²SCAN single point with band energies, 5 runs (10 atoms, 256 k-points): from 14 s (bands at 248 k-points) to 43 s (bands at 1,684 k-points) on 16 vCPUs (AMD EPYC), summing to 2.1 min.", "BoltzTraP2, band interpolation and Boltzmann transport, 3 runs (10 atoms, 5 bands): from 7 s (248 irreducible k-points) to 14 s (1,684 irreducible k-points) on 4 vCPUs (Intel Xeon), summing to 30 s.", "Together these used 36 vCPU-minutes."]}}